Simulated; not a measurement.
{"film": "amorphous Ga–Zn oxide (Ga:Zn = 1:5)", "defect": "a proton", "series": "Protons in whole cells of amorphous In–Ga–Zn oxides, from film to film", "method": "Plane-wave PAW DFT in our DFT code, at the one k-point (¼, ¼, ¼) and at the film's own fixed lattice. r²SCAN found the structures, with the middle of a smooth cutoff at 330 eV in the searches and then at 540 eV. HSE06, DD-PBE0 and HISS are single points at those structures, at 510 eV. DD-PBE0 has 1/ε∞ = 0.288 of exact exchange, by the film's calculated ε∞, and HISS is a double range-separated hybrid. An even number of electrons was relaxed without spin, and then tested for a lower magnetic state in r²SCAN, but not in the hybrids. \"HSE06, relaxed\" has each structure converged again in HSE06. The search alone was at the k-point (½, ½, ½). A site is named by the metals about its O in the perfect film. The proton was relaxed from three starts on every O, and from more on the lower ones, with no anneal of the film. The hydride was relaxed in holes throughout the cell, and again about the lowest. A minimum or a hop wasn't kept if its atoms that move over 0.5 Å are 20 or more, and form a chain across the cell, and so join their own images. A glass can relax for good when it's disturbed. So at low or limiting minima the defect was undone and the film relaxed, and any gain of over 0.05 eV was added back there, and at each minimum that is nearer to that film than to the first. That test can miss a gain, so a low site may still owe some of its depth to one. It can also find a gain that a form hadn't taken, which puts that form too high. H⁻ was also searched at a few single sites of the same cell, at (¼, ¼, ¼) and with its hops. The lowest of those forms count too where, after tests for a chain and for a gain, they lie clearly under the others in r²SCAN or in a hybrid's single point. At −1, H was also searched throughout the cell as a hydroxyl beside two electrons that metals trap, mostly by drawing two metals together as the O between them made way. That search was at (¼, ¼, ¼), and passed over any form whose undoing left the glass itself lower. Each such form has its own correction for images. It had no hops, so how fast it arises is unknown. Hops between those minima were then tried in rounds, the likeliest to carry the flow first, by nudged elastic bands or from guessed saddles, and each saddle was converged and relaxed down both sides. It gets the lesser of their gains, and lies no lower than either. A converged elastic band also joins its own ends, at its top, and a low one that failed to was run longer, with twice the images. A band can step over a narrow saddle or a gain, or pass through a minimum or a hop that spans the cell, and so may join its ends too low. The search paired only minima whose O lie within 3.5 Å in the perfect film, and tried at most two hops between two O. But the film can shift two O together, so a last stage also allowed pairs whose O lie further apart, and any hop that was guessed to be low. It tried those that were likely to lower the way across, in up to six rounds. The long-range barrier is the top of the lowest way that was found from a site to its own periodic image, over the cell's lowest site, without the zero-point energy. The diffusivity D is that of one defect in equilibrium on the whole periodic network, as the mean of three axes. The search aims at the lowest way in any direction, so D is often that of one channel, which repeats from cell to cell. Rates are from harmonic transition-state theory with quantum modes and no thermal expansion, times Skodje and Truhlar's tunnelling factor for a parabolic barrier. A prefactor is one saddle's rate divided by exp(−barrier/kT), so it includes the zero-point energy, which the barrier leaves out. Every method's rate has r²SCAN's prefactor, in which any other mode within 15 cm⁻¹ of zero counts as 15. The modes are the whole cell's, at the search's settings. A site's share of the time includes its vibrations' free energy, and a rate from the lowest site counts only for that site's share. Only the sites and saddles that matter most were converged at 540 eV, and have their own hybrids and modes. The rest keep the search's energies, moved as those moved on average, though a hybrid can reorder them by a few tenths of an eV. A linear fit of ours, of the hybrids' energies to interatomic distances, then picked any further minima of charge +1 that a hybrid might put under the lowest, and up to three of those were converged too. One was passed over if it lay in another relaxed film, or if its own or a neighbour's undoing showed a gain in r²SCAN, or by that fit one of over half its depth in a hybrid. No value is the fit's. It also picked saddles to converge, where their assumed heights made a hybrid's way across seem too low or too high. A step's free energy is never taken as lower than that of either end. Where unconverged minima more than halved D in that way, the weightiest were converged too. A missed hop would make D too low, and a missed deeper site too high. A real film also has rarer and deeper sites than one cell, and other defects that trap, so fewer defects should move more slowly there. A formation energy has the Fermi level at the same method's conduction edge, with the atoms at rest, counts O from ½O₂ and H from ½H₂, and has Kumagai and Oba's correction for a charge's images, as the mean over the cell's converged structures at that charge. The level is the Fermi level at which the lowest forms that were found at the two charges tie, wherever they lie in the cell. It's counted from that edge, so one in the gap is negative. D at the edge is for the Fermi level at the conduction edge, if the proton freely becomes the cell's lowest hydride or, where that was searched, its lowest hydroxyl beside two trapped electrons, which are assumed not to move. It counts H's own three modes in each. A hydride can in fact hop, which may raise it by several decades where the (+1/−1) level is in the gap, while a lower form at −1 would lower it. In, Ga and Zn count as bonded to O within 2.65, 2.35 and 2.5 Å, and to H within 2.45, 2.2 and 2.25. A bond to O is broken or made if it passes that by 0.15 Å on both sides.", "film's_making": "The film is modelled by 7 cubic, periodic and stoichiometric cells of 150 atoms, with no surface and no hydrogen of their own. A learned potential cooled each from a melt, at 30 K/ps from 1,900 to 700 K, at no pressure. Most compositions were cooled more slowly, but those like this one then tend to crystallise. 1 more of this film's cells was dropped for beginning to crystallise. r²SCAN relaxed the cells to zero pressure, though a cube keeps a shear stress of about 1 GPa, and aged them: it put a vacancy (neutral, and +2) or a proton at each O, or a hydride beside each metal atom, relaxed, undid that and relaxed again, and kept any form that was over 0.04 eV lower with no O–O or metal–metal bond. A wider search can still find lower ones. A sputtered or ALD film isn't made so, and its structure may differ.", "known_errors": "In six cells of different compositions, r²SCAN's search went on with more starts at every O and about 70% more hops, but within its limits on which minima it pairs. That moved the barrier by at most 0.04 eV (3%), and D at 300 °C by at most 0.4 of a decade. An anneal by a learned potential, of 32 ps at up to 900 K, then led to a deeper site in two, by 0.12 and 0.18 eV (9 and 15% of the barrier, and about a decade in D), or in all six, by up to 0.5, if changes that span the cell count. In 14 cells the lowest site and the two weightiest saddles were converged again in a cell eight times as large, in r²SCAN at the lower cutoff and with no new search. The heights of 27 saddles moved by 0.12 eV (root mean square; 9% of the mean barrier), and by up to 0.3, while 1 didn't converge. None of those cells was of lowered density. Some of a site's depth in a hybrid may be a gain of the film's that r²SCAN lacks. The remaining tests were of single hops in such films. At the full cutoff and with opposite finite differences, 12 hops' r²SCAN prefactors moved by 0.08 of a decade (root mean square; 20%), but the harmonic approximation itself wasn't tested. At the same structures, 31 r²SCAN barriers differed in VASP by 0.05 eV (root mean square; 6%). Against the RPA at the same structures, 36 barriers of defects with H were on average 12% lower in r²SCAN, and 7 to 8% in HSE06 and DD-PBE0, while HISS's scattered by 12%. For 24 of bare vacancies, the root mean square difference was 5% in HSE06 and DD-PBE0, 10% in r²SCAN and 14% in HISS.", "lab_check": "For H⁺ in crystalline In₂O₃, HSE06's diffusivity at 450 °C was 6 times the measured one, within our bar of 30 times, but its activation energy was 44% (0.21 eV) too high, which misses our bar of 25%. In amorphous InGaZnO₄, HSE06's diffusivity (a geometric mean of eight cells) was off from four measured ones by a factor of 12 (from the logarithms' root mean square), within the bar of 30, being about 12 times too low at 100 °C and 19 times too high at 400. Its activation energy was 54% (0.44 eV) over the slope through those four, which misses the bar of 25%, and the other methods' were 46 to 68% over. The search was widened after the first comparison, in which HSE06 had a factor of 14 and 61%. The four are from one study, by way of a later paper's figure, of films rich in H whose ratio we took to be 1:1:1, and don't lie on one line: deuterium's slope up to 200 °C is 0.89 eV, and H's from 300 °C is 1.29. In crystalline ZnO, where we set no bar as measured slopes disagree, HSE06's diffusivity at 300 °C was about 85 times two measured ones, which traps may lower. Models of films' anneals and transistors' drift that were built on like calculations have missed their tests against measurements.", "cell": {"name": "cell 2", "atoms": "Ga12 Zn60 O78", "side_Å": 12.43, "film's_density_g/cm³": 5.27, "defects_per_cm³": "5e+20"}, "search": "360 relaxations and 452 tried hops (92 of them in the last stage) gave 406 minima and 348 saddles that were kept. Of those, 8 sites and 19 tops were converged at 540 eV and kept, which in r²SCAN at 300 °C have 100% of the defect's time and 79% of the resistance. The main ones are given.", "lowest_sites": [{"site": "O 126 (GaZn2)", "hydrogen": [{"nearest_O_Å": 0.991, "next_O_Å": 1.68, "between_those_O_Å": 2.62, "nearest_O's_metals": "Ga at 1.93 Å (4 O), Zn at 2.10 Å (4 O)", "Bader_charge_e": 0.62}], "film's_change": {"furthest_move": "Zn by 2.11 Å", "move_over_0.5_Å": "6 Zn and 6 O", "bonds_broken": "9 Zn–O", "bonds_made": "8 Zn–O"}, "over_the_lowest_eV": {"r²SCAN": 0.0, "HSE06": 0.0, "DD-PBE0": 0.0, "HISS": 0.0, "HSE06, relaxed": 0.0}, "share_of_the_defect's_time_in_r²SCAN": {"100 °C": "100%", "400 °C": "99%"}}, {"site": "O 89 (GaZn2)", "hydrogen": [{"nearest_O_Å": 0.988, "next_O_Å": 1.86, "between_those_O_Å": 2.83, "nearest_O's_metals": "Ga at 1.89 Å (4 O), Zn at 1.96 Å (4 O)", "Bader_charge_e": 0.61}], "film's_change": {"furthest_move": "O by 1.21 Å", "move_over_0.5_Å": "3 O and 2 Zn", "bonds_broken": "4 Zn–O", "bonds_made": "1 Zn–O"}, "over_the_lowest_eV": {"r²SCAN": 0.36, "HSE06": 0.34, "DD-PBE0": 0.35, "HISS": 0.27, "HSE06, relaxed": 0.34}, "share_of_the_defect's_time_in_r²SCAN": {"100 °C": "0%", "400 °C": "0%"}}], "lowest_way_across_in_r²SCAN": {"steps": 21, "sites": "O 129 (Zn4), O 110 (Zn4), O 95 (GaZn2), O 80 (GaZn2), O 100 (Zn3), O 83 (GaZn2), O 141 (GaZn2), O 89 (GaZn2), O 99 (Zn4), O 82 (GaZn3), O 129 (Zn4)"}, "limiting_steps": [{"step": "the proton turns on its O", "top": "a saddle", "sites": ["GaZn2"], "H_moves_Å": 2.44, "film's_change": {"furthest_move": "O by 0.46 Å"}, "hydrogen": [{"nearest_O_Å": 0.965, "next_O_Å": 2.61, "between_those_O_Å": 3.23, "nearest_O's_metals": "Ga at 1.93 Å (4 O), Zn at 1.96 Å (4 O)", "Bader_charge_e": 0.54}], "atoms_within_3.5_Å_of_the_moving_H_xyz": "H 0.00 0.00 0.00; O 0.03 -0.96 0.07; Zn -1.37 -1.12 1.42; Zn 0.36 2.17 -0.80; Ga 1.56 -1.54 -0.95; O -1.52 1.24 -1.71; O -0.65 2.65 0.74; O -1.49 0.61 2.37; O 1.05 -1.08 -2.63; Ga -2.72 -0.21 -1.41; O -2.95 -0.89 0.33; O 3.05 -0.75 -0.29; O 2.25 2.32 -0.26; Zn -0.21 2.04 2.60; O 1.81 -1.35 2.55", "imaginary_wavenumber_cm⁻¹": 439, "over_the_lowest_site_eV": {"r²SCAN": 1.49, "HSE06": 1.54, "DD-PBE0": 1.55, "HISS": 1.51, "HSE06, relaxed": 1.54}, "prefactor_from_r²SCAN's_lowest_site_THz": {"100 °C": 20.0, "200 °C": 22.0, "300 °C": 25.0, "400 °C": 26.0}, "share_of_the_network's_resistance_in_r²SCAN": {"100 °C": "41%", "400 °C": "18%"}}, {"step": "the proton moves to another O", "top": "a saddle", "sites": ["Zn3", "Zn3"], "H_moves_Å": 2.12, "film's_change": {"furthest_move": "O by 0.49 Å"}, "hydrogen": [{"nearest_O_Å": 1.25, "next_O_Å": 1.31, "between_those_O_Å": 2.55, "nearest_O's_metals": "Zn at 1.89 Å (3 O), Zn at 2.03 Å (4 O), Zn at 2.15 Å (4 O)", "Bader_charge_e": 0.61}], "atoms_within_3.5_Å_of_the_moving_H_xyz": "H 0.00 0.00 0.00; O -0.04 0.30 -1.21; O -0.12 -0.25 1.28; O 1.27 1.99 0.33; Zn -1.54 -0.75 -1.68; Zn 1.51 0.67 1.84; Zn -0.24 2.30 -0.93; Zn -1.59 0.94 1.85; O -1.73 2.19 0.32; Zn 0.12 -2.04 2.35; Zn 1.37 0.71 -2.79; O 3.13 -0.99 -0.21", "imaginary_wavenumber_cm⁻¹": 1328, "over_the_lowest_site_eV": {"r²SCAN": 1.66, "HSE06": 1.75, "DD-PBE0": 1.82, "HISS": 1.93, "HSE06, relaxed": 1.75}, "prefactor_from_r²SCAN's_lowest_site_THz": {"100 °C": 9500.0, "200 °C": 2200.0, "300 °C": 1000.0, "400 °C": 630.0}, "share_of_the_network's_resistance_in_r²SCAN": {"100 °C": "14%", "400 °C": "12%"}}, {"step": "the proton moves to another O", "top": "a saddle", "sites": ["GaZn3", "Zn4"], "H_moves_Å": 2.1, "film's_change": {"furthest_move": "Zn by 0.45 Å", "bonds_broken": "1 Zn–O"}, "hydrogen": [{"nearest_O_Å": 1.136, "next_O_Å": 1.33, "between_those_O_Å": 2.46, "nearest_O's_metals": "Ga at 1.79 Å (4 O), Zn at 1.98 Å (4 O)", "Bader_charge_e": 0.61}], "atoms_within_3.5_Å_of_the_moving_H_xyz": "H 0.00 0.00 0.00; O -0.75 -0.79 0.33; O 0.81 0.91 -0.54; Zn -1.67 -0.03 -1.26; Ga 0.30 -2.23 0.45; Zn 0.90 1.64 1.32; O 1.87 -1.68 -0.52; Zn 1.90 -0.01 -1.79; O -1.07 1.59 1.78; O -1.75 1.92 -1.09; Zn 0.14 2.67 -1.06; O 2.66 0.81 1.60; O -1.35 -1.43 -2.66; Ga -2.46 2.25 0.65; Zn 3.16 -1.05 0.81", "imaginary_wavenumber_cm⁻¹": 360, "over_the_lowest_site_eV": {"r²SCAN": 1.62, "HSE06": 1.69, "DD-PBE0": 1.74, "HISS": 1.81, "HSE06, relaxed": 1.69}, "prefactor_from_r²SCAN's_lowest_site_THz": {"100 °C": 150.0, "200 °C": 83.0, "300 °C": 56.0, "400 °C": 43.0}, "share_of_the_network's_resistance_in_r²SCAN": {"100 °C": "15%", "400 °C": "11%"}, "sets_the_barrier_in": ["r²SCAN", "HSE06", "DD-PBE0", "HSE06, relaxed"]}, {"step": "the proton moves to another O", "top": "a saddle", "sites": ["Zn3", "Zn4"], "H_moves_Å": 1.9, "film's_change": {"furthest_move": "Zn by 0.55 Å", "move_over_0.5_Å": "1 Zn", "bonds_broken": "1 Zn–O"}, "hydrogen": [{"nearest_O_Å": 1.198, "next_O_Å": 1.37, "between_those_O_Å": 2.54, "nearest_O's_metals": "Zn at 1.92 Å (3 O), Zn at 2.10 Å (4 O), Zn at 2.11 Å (4 O)", "Bader_charge_e": 0.61}], "atoms_within_3.5_Å_of_the_moving_H_xyz": "H 0.00 0.00 0.00; O 1.18 -0.18 -0.09; O -1.36 -0.07 -0.21; Zn 0.76 -2.16 -0.67; Zn 1.12 0.46 -2.11; Zn -1.94 -1.60 0.85; O 0.14 -1.32 -2.32; O -0.21 -2.52 1.01; Zn -1.77 -0.62 -2.15; Zn 3.01 0.18 0.36; Zn 1.01 -1.86 2.34; Ga -0.66 2.84 1.44; Zn -3.09 1.02 0.04; O 0.75 3.18 0.34; O -0.76 1.63 2.77", "imaginary_wavenumber_cm⁻¹": 1221, "over_the_lowest_site_eV": {"r²SCAN": 1.59, "HSE06": 1.69, "DD-PBE0": 1.74, "HISS": 1.79, "HSE06, relaxed": 1.69}, "prefactor_from_r²SCAN's_lowest_site_THz": {"100 °C": 3400.0, "200 °C": 990.0, "300 °C": 500.0, "400 °C": 320.0}, "share_of_the_network's_resistance_in_r²SCAN": {"100 °C": "0%", "400 °C": "0%"}, "sets_the_barrier_in": ["HISS"]}], "long-range_barrier_eV": {"r²SCAN": 1.62, "HSE06": 1.7, "DD-PBE0": 1.74, "HISS": 1.79, "HSE06, relaxed": 1.69}, "its_range_across_methods": {"eV": 0.17, "percent_of_their_mean": 10}, "that_barrier_plus_the_lowest_site's_formation_energy_eV": {"r²SCAN": 0.18, "HSE06": 0.46, "DD-PBE0": 0.93, "HISS": 0.9, "HSE06, relaxed": 0.47}, "level_(+1/−1)_between_the_lowest_forms,_with_H⁻_alone_at_−1,_from_the_conduction_edge_eV": {"r²SCAN": 0.75, "HSE06": 0.5, "DD-PBE0": 0.05, "HISS": 0.1, "HSE06, relaxed": 0.49}, "that_level_with_the_lower_of_H⁻_and_a_hydroxyl_beside_two_trapped_electrons_eV": {"r²SCAN": 0.75, "HSE06": 0.5, "DD-PBE0": 0.05, "HISS": 0.1, "HSE06, relaxed": 0.49}, "methods_agree_on_that_one's_sign": true, "diffusivity": {"100 °C": {"log10_of_D_in_cm²/s": {"r²SCAN": -21.3, "HSE06": -22.2, "DD-PBE0": -22.9, "HISS": -23.2, "HSE06, relaxed": -22.2}, "range_in_decades": 1.9, "log10_of_D_at_the_edge": {"r²SCAN": -21.3, "HSE06": -22.2, "DD-PBE0": -23.4, "HISS": -23.2, "HSE06, relaxed": -22.2}, "proton's_over_deuteron's_in_r²SCAN": 2.9}, "200 °C": {"log10_of_D_in_cm²/s": {"r²SCAN": -17.0, "HSE06": -17.7, "DD-PBE0": -18.2, "HISS": -18.4, "HSE06, relaxed": -17.7}, "range_in_decades": 1.5, "log10_of_D_at_the_edge": {"r²SCAN": -17.0, "HSE06": -17.7, "DD-PBE0": -18.7, "HISS": -18.5, "HSE06, relaxed": -17.7}, "proton's_over_deuteron's_in_r²SCAN": 2.2}, "300 °C": {"log10_of_D_in_cm²/s": {"r²SCAN": -14.1, "HSE06": -14.7, "DD-PBE0": -15.1, "HISS": -15.2, "HSE06, relaxed": -14.7}, "range_in_decades": 1.1, "log10_of_D_at_the_edge": {"r²SCAN": -14.1, "HSE06": -14.7, "HSE06, relaxed": -14.7}, "proton's_over_deuteron's_in_r²SCAN": 1.8}, "400 °C": {"log10_of_D_in_cm²/s": {"r²SCAN": -12.1, "HSE06": -12.6, "DD-PBE0": -12.9, "HISS": -13.0, "HSE06, relaxed": -12.6}, "range_in_decades": 0.9, "log10_of_D_at_the_edge": {"r²SCAN": -12.1, "HSE06": -12.6, "DD-PBE0": -13.4, "HISS": -13.1, "HSE06, relaxed": -12.6}, "proton's_over_deuteron's_in_r²SCAN": 1.6}}, "Arrhenius_fit_of_D": {"activation_energy_eV": {"r²SCAN": 1.53, "HSE06": 1.59, "DD-PBE0": 1.66, "HISS": 1.69, "HSE06, relaxed": 1.59}, "log10_of_D0_in_cm²/s": {"r²SCAN": -0.7, "HSE06": -0.7, "DD-PBE0": -0.5, "HISS": -0.3, "HSE06, relaxed": -0.7}}, "notes": ["The defect was undone at 58 minima of charge +1, and the film gained under 0.05 eV at each.", "At 1 of these sites and saddles the modes failed, or didn't suit a minimum or a saddle, so the others' stand in.", "At 1 of the converged sites and tops the run in relaxed HSE06 failed or moved away, so the HSE06 single point stands in, plus the others' mean change on relaxing."], "run_times": ["rough r²SCAN relaxations of a search, in our DFT code, 57 runs (150 atoms): 30 to 728 s each on 4 vCPUs (AMD EPYC, Intel Xeon).", "rough r²SCAN searches for saddles, from guesses or nudged elastic bands, with their descents, in our DFT code, 265 runs (151 atoms): 73 to 3,223 s each on 4 vCPUs (AMD EPYC, Intel Xeon).", "rough r²SCAN searches for saddles, from guesses or nudged elastic bands, with their descents, in our DFT code, 92 runs (151 atoms): 49 to 1,695 s each on 8 vCPUs (AMD EPYC, Intel Xeon).", "rough r²SCAN relaxations of a search, in our DFT code, 7 runs (150 atoms): 33 to 212 s each on 8 vCPUs (Intel Xeon).", "rough r²SCAN nudged elastic bands with twice the images, and their saddles and descents, in our DFT code (151 atoms): 954 s on 8 vCPUs (Intel Xeon).", "r²SCAN relaxation and single point, in our DFT code, 8 runs (151 atoms): 154 to 557 s each on 8 vCPUs (AMD EPYC, Intel Xeon).", "single points in HSE06, DD-PBE0, HISS, with the search for lower states, in our DFT code, 27 runs (151 atoms): 36 to 84 s each on one H100.", "HSE06 relaxation and single point, in our DFT code, 8 runs (151 atoms): 20 to 41 s each on one H100.", "the whole cell's rough r²SCAN force constants, by finite differences, in our DFT code, 27 runs (151 atoms): 101 to 178 s each on one H100.", "r²SCAN saddle search and single point, in our DFT code, 19 runs (151 atoms): 132 to 621 s each on 8 vCPUs (AMD EPYC, Intel Xeon).", "HSE06 saddle search and single point, in our DFT code, 18 runs (151 atoms): 22 to 35 s each on one H100.", "the molecule H₂ in each method, in our DFT code (2 atoms): 46 s on one H200."]}